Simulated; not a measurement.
{"formula": "Ca3Pu2TaN6", "space_group": "C2/m", "property": "band gap", "method": {"name": "HSE06, without phonons or spin–orbit coupling", "program": "dft", "known_error": "We have no test on such magnets, and in our tests on four magnetic dioxides of actinides HSE06 missed the measured gap by 0.3 eV on average."}, "notes": ["HSE06 with spin–orbit coupling isn't set up here for magnets.", "Spin–orbit coupling, which is left out, splits a partly filled f shell, and may change this gap markedly.", "Coordinates of k are in the reciprocal axes of the conventional cell.", "The remaining notes are on the crystal's structure and ground state.", "A partly filled 5f shell has several states in r²SCAN, and a calculation can end in one that is up to 0.1 eV per atom above the lowest, with another gap and another ranking of the magnetic orders. In our tests, r²SCAN's volumes for metals with moments on plutonium ran from 6% too small to 10% too large.", "The ground state's moments on plutonium are the spins alone, without the orbital moments that spin–orbit coupling brings. The real moments on plutonium, and their order, may be quite different, and in many such metals they vanish.", "DFT can miss strong correlation in the 5f bands of plutonium, so the real states at the Fermi level may be quite different.", "r²SCAN can give a metal moments that are too large, or that the real one lacks, and can choose the wrong order."], "caution": "Some of these results are doubtful; see the notes after them.", "values": {"band_gap_eV": 0.24, "gap_type": "direct", "valence_top_at": "zone-boundary point k = (0, 1, 0)", "conduction_bottom_at": "zone-boundary point k = (0, 1, 0)", "least_direct_gap_eV": 0.24, "band_gap_with_spin_orbit_eV": null}, "structure": {"cell": {"a": 5.912, "b": 10.2, "c": 5.93, "beta": 109.05}, "sites": [["Ca", "2a", 0, 0, 0], ["Ca", "4g", 0, 0.3373, 0], ["Pu", "4h", 0, 0.166, 0.5], ["Ta", "2d", 0, 0.5, 0.5], ["N", "4i", 0.2686, 0, 0.717], ["N", "8j", 0.2261, 0.346, 0.7146]], "relaxed_in": "r²SCAN", "starting_structure": "a calculated one from the Alexandria database"}, "ground_state": {"method": "r²SCAN", "program": "dft", "energy_above_hull_meV_per_atom": 19, "band_gap_eV": 0.0, "band_gap_with_spin_orbit_eV": 0.0, "magnetic_order": "ferromagnetic"}, "notes_on_the_results": {"notes": ["Both edges belong to the majority spin.", "HSE06's state is the lower of two that were found with the d or f orbitals filled differently, by 7 meV per atom."]}, "run_times": {"this_property": ["HSE06 single point with band energies, 3 runs (12 atoms, 100 k-points, spin-polarised): from 10 min (bands at 8 k-points) to 11 min (bands at 11 k-points) on 16 vCPUs (Intel Xeon), summing to 32 min.", "PBEsol+U single point, 2 runs (12 atoms, 20 k-points, spin-polarised): 13 to 17 s each on 4 vCPUs (Intel Xeon).", "PBEsol+U search for the lowest filling of the orbitals (12 atoms, 20 k-points, spin-polarised, light settings): 2.4 min on 4 vCPUs (Intel Xeon).", "Together these used 8.7 vCPU-hours."]}}